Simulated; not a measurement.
{"formula": "Th2TaNbN6", "space_group": "P2_1/c", "property": "band gap", "method": {"name": "HSE06, without phonons or spin–orbit coupling, but for the values that name the coupling", "program": "dft", "known_error": "In our tests on 150 semiconductors to which it gave 1 to 4 eV, HSE06 missed the measured gap by 0.3 eV on average, and was up to about 1 eV too narrow in ionic ones."}, "notes": ["The change that spin–orbit coupling makes to the gap is from HSE06 made self-consistent with it.", "In our tests on 16 gaps under 4 eV, HSE06 with the coupling was 0.2 eV narrower than measured on average, and it can be 1 eV narrower in an ionic crystal."], "structure": {"cell": {"a": 5.677, "b": 5.748, "c": 9.843, "beta": 125.2}, "sites": [["Th", "4e", 0.2556, 0.042, 0.7501], ["Ta", "2a", 0, 0, 0], ["Nb", "2d", 0.5, 0, 0.5], ["N", "4e", 0.1585, 0.0257, 0.2496], ["N", "4e", 0.2502, 0.7015, 0.0475], ["N", "4e", 0.3439, 0.2005, 0.0476]], "relaxed_in": "r²SCAN", "starting_structure": "a calculated one from the Alexandria database"}, "values": {"band_gap_eV": 1.32, "gap_type": "direct", "valence_top_at": "Γ", "conduction_bottom_at": "Γ", "least_direct_gap_eV": 1.32, "band_gap_with_spin_orbit_eV": 1.25, "least_direct_gap_with_spin_orbit_eV": 1.25}, "ground_state": {"method": "r²SCAN", "program": "dft", "energy_above_hull_meV_per_atom": 6, "band_gap_eV": 0.79, "band_gap_with_spin_orbit_eV": 0.73, "magnetic_order": "none"}, "run_times": {"this_property": ["HSE06 single point with band energies (20 atoms, 60 k-points, bands at 9 k-points): 40 s on 16 vCPUs (Intel Xeon).", "HSE06 single point (20 atoms, 18 k-points): 15 s on 16 vCPUs (Intel Xeon).", "HSE06+SOC single point (20 atoms, 18 k-points): 1.9 min on 16 vCPUs (Intel Xeon).", "Together these used 45 vCPU-minutes."]}}